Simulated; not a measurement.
{"formula": "Mg2Ir2Si3", "space_group": "C2/m", "property": "optical response and colour of a metal", "method": {"name": "r²SCAN", "program": "dft", "known_error": "In our tests on 21 metals, its reflectance near 633 nm missed the measured one by 4 percentage points in the median, but by 19 to 28 in copper, TiN and AuAl₂, and in an earlier test by 38 in VN."}, "notes": ["The spectrum is that of independent particles, without local fields or spin–orbit coupling. The free electrons' damping isn't calculated, but taken as 0.1 eV. The transitions between bands are smeared by 0.1 eV, and their lifetimes, which would smooth peaks and dips, are left out.", "A reflectance is a flat surface's at normal incidence, and the colour is that of its mirror reflection in daylight. They and ε are means over polarisations. The film is free-standing and has that mean ε, and the sunlight is AM1.5G. The sphere is far smaller than the wavelength, and a value for a range is a mean over photon energy.", "The lowest plasmon is taken as the first energy at which ε₁ rises through zero with an ε₂ under 2, or under 5 if that zero is sharp. The strongest peak of energy loss can lie far higher. Over 8 eV ε₁ often grazes zero, so the plasmon can be many eV wide, and another zero could have counted. Its energy hasn't been tested against measurement."], "values": {"unscreened_plasma_energy_of_free_electrons_eV": 4.82, "least_unscreened_plasma_energy_over_polarisations_eV": 3.64, "polarisation_of_plasmon_and_onset": "in the direction in which the crystal conducts best", "lowest_plasmon_eV": 19.83, "interband_onset_eV": null, "reflectance_percent": {"450 nm": 39, "550 nm": 40, "633 nm": 46, "650 nm": 47}, "permittivity_at_633_nm": {"ε1": -0.45, "ε2": 12}, "interband_ε2": {"0.5 eV": 29, "0.75 eV": 32, "1 eV": 19, "1.25 eV": 19, "1.5 eV": 17, "2 eV": 11, "3 eV": 11, "5 eV": 10}, "plasmonic_quality_−ε1/ε2_at_633_nm": 0.04, "colour_CIELAB": {"L*": 70, "a*": 4, "b*": 3, "C*": 5}, "sunlight_absorbed_by_an_opaque_piece_percent": 48, "daylight_through_a_10_nm_film_percent": 40, "width_of_hyperbolic_range_eV": 0.0, "absorption_of_a_small_sphere_in_water_um2_per_um3": {"400 to 700 nm": 16, "700 to 1350 nm": 7.6}, "mean_interband_ε2_from_800_to_2500_nm": 23}, "structure": {"cell": {"a": 9.3, "b": 3.864, "c": 6.638, "beta": 114.01}, "sites": [["Mg", "4i", 0.3379, 0, 0.1983], ["Ir", "4i", 0.3712, 0, 0.7808], ["Si", "2a", 0, 0, 0], ["Si", "4i", 0.1257, 0, 0.4573]], "relaxed_in": "r²SCAN", "starting_structure": "a calculated one from the Alexandria database"}, "ground_state": {"method": "r²SCAN", "program": "dft", "energy_above_hull_meV_per_atom": 66, "magnetic_order": "none"}, "notes_on_the_results": {"notes": ["The free electrons' plasma energy is 4.82 eV (5.8 along b, 4.8 at 6° from c and 3.6 nearly perpendicular to the bc plane). The plasmon is given for light polarised in the direction in which the crystal conducts best. That polarisation's ε₁ first rises through zero at 2.53 eV, but with an ε₂ of 11 that is too damped to count as a plasmon. The lowest zero that is sharp, or has little loss, is the plasmon at 19.83 eV.", "Up to 8 eV, the mean ε₂ of the transitions between bands has local peaks of 35 at 0.6 eV and 13 at 4.3 eV. For light polarised in the direction in which the crystal conducts best, the ε₂ of the transitions between bands is already over 1 at 0.3 eV, the lowest energy that is looked at, so no onset is given. A clear window, in which it stays under 1 just above the plasmon, is looked for only where the plasmon lies under 5 eV.", "At 633 nm, by axis, ε is −9.5 + 16i along b, 1.1 + 8.2i at 28° from c and 7.0 + 11i at 52° from a. Depending on the polarisation, the reflectance runs from 36 to 64%, a contrast of 28 points.", "The absorption of a small sphere of it in water has no strong, clear peak between 0.5 and 5 eV, but rises to 45 μm² per μm³ by 5 eV. The sphere's plasmon needs ε₁ near −3.5 and a small ε₂.", "From 4.45 eV to 6.78 eV, ε₁ is negative for one polarisation and positive for another, and that is the widest of several such stretches. But to count as hyperbolic it has to be larger in size than ε₂ in both, and no such range is 0.05 eV wide. Within that stretch it comes nearest at 4.81 eV, where ε is −3.0 + 14i at 55° from a and 2.1 + 9.7i at 31° from c."]}, "run_times": {"this_property": ["r²SCAN single point with independent-particle optics (7 atoms, 525 k-points, 78 bands, k·p interpolation between the k-points): 64 s on 4 vCPUs (AMD EPYC)."]}}